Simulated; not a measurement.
{"formula": "FeRhAs6", "space_group": "C2/m", "property": "orbital make-up of the electronic states", "method": {"name": "r²SCAN, with Löwdin's projections of the states", "program": "our DFT code", "known_error": "In our tests on 61 crystals, our DFT code and VASP agreed within 0.05 eV on a centre and 1 point on a share nine times in ten, but another choice of orbitals often changes a share by 10 to 60% of itself, and typically moves a centre by 0.1 eV, or by 0.3 for an early metal's d and 0.7 for a metal's p."}, "notes": ["Our DFT code projects the states on free atoms' orbitals, made orthogonal by Löwdin's method, and our own script averages over energy, so counts and shares are approximate.", "A shell's centre is the mean energy of the middle 80% of its filled states, over all its element's atoms, and its marks are the means around their 10% and 90% points. Its count includes its share of the bonds, so a formally empty shell has one too.", "Energies are from the Fermi level, and states are counted down to −12 eV, or −17 for As 4s and As 4p. A shell may have gaps between its marks, so its centre is a mean and needn't be a level. Weight in a distant band can pull a mark far out, and the centre too.", "Densities of states are of both spins, and are converged to about 5%, except beside narrow peaks and in dips. Those at the Fermi level are averaged over about 0.1 eV, so beside a steep edge they take in its tail.", "The rest of the states lies in shells that aren't named, such as most elements' outer s, or in no orbital, as between the atoms. Most metals' empty p shells aren't projected on, so their neighbours' counts and shares take in part of that weight.", "The remaining notes are on the crystal's structure and ground state.", "r²SCAN puts the magnetic metals Cr, Fe and Co too low in energy beside many of their compounds, so one that has been made can seem unstable, most of all where that element is among its competing phases.", "r²SCAN can give a metal moments that are too large, or that the real one lacks, and can choose the wrong order."], "caution": "The crystal's structure or ground state is in some doubt; see the notes after the results.", "structure": {"cell": {"a": 11.876, "b": 8.405, "c": 8.399, "beta": 134.99}, "sites": [["Fe", "4e", 0.25, 0.25, 0], ["Rh", "4f", 0.25, 0.25, 0.5], ["As", "4i", 0.1439, 0, 0.2957], ["As", "4i", 0.1515, 0, 0.9979], ["As", "8j", 0.0054, 0.3473, 0.6534], ["As", "8j", 0.1532, 0.3524, 0.1476]], "relaxed_in": "r²SCAN", "starting_structure": "a calculated one from the Alexandria database"}, "values": {"filled_shells": {"Fe 3d": {"electrons_per_atom": 6.9, "centre_eV": -2.02, "lower_mark_eV": -4.1, "upper_mark_eV": -0.6}, "Rh 4d": {"electrons_per_atom": 8.2, "centre_eV": -3.12, "lower_mark_eV": -5.5, "upper_mark_eV": -1.6}, "As 4s": {"electrons_per_atom": 1.7, "centre_eV": -11.09, "lower_mark_eV": -13.8, "upper_mark_eV": -6.3}, "As 4p": {"electrons_per_atom": 3.3, "centre_eV": -3.58, "lower_mark_eV": -8.1, "upper_mark_eV": -1.1}}, "states_at_the_fermi_level_per_eV_per_atom": 0.05, "mean_states_per_eV_per_atom_in_ranges_from_the_fermi_level": {"−1.5 to 0 eV": 0.55, "−0.3 to 0 eV": 0.071, "0 to 0.3 eV": 0.23, "0 to 1.5 eV": 0.26}, "shares_at_the_fermi_level_percent": {"As 4p": 44, "Fe 3d": 41, "As 4s": 5, "Rh 4d": 5, "the rest": 5}, "states_at_the_fermi_level_per_eV_per_atom_of_its_element": {"Fe 3d": 0.16, "Rh 4d": 0.02, "As 4s": 0.004, "As 4p": 0.029}}, "ground_state": {"method": "r²SCAN", "program": "our DFT code", "energy_above_hull_meV_per_atom": 9, "magnetic_order": "antiferromagnetic"}, "notes_on_the_results": {"notes": ["Within 1.5 eV of the Fermi level the density of states, per eV and atom and averaged over about 0.1 eV, is highest (1.04) at the lower end of that range. Within 1.5 eV of the Fermi level it is lowest (0.011) at +0.75 eV.", "The remaining notes are on the crystal's structure and ground state.", "The ground state's bands, in r²SCAN, touch or overlap only slightly, and that functional can close a real gap."]}, "run_times": {"this_property": ["Our DFT code, r²SCAN single point with density of states (32 atoms, 5×5×5 k-mesh, 8×8×8 k-mesh for the density of states, spin-polarised): 11 min on 16 vCPUs (Intel Xeon)."]}}